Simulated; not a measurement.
{"formula": "Ag2CdSiSe2S2", "space_group": "C2", "property": "dielectric response", "method": {"name": "r²SCAN perturbation theory, at 0 K", "program": "dft", "known_error": "In our tests against measurements, in r²SCAN, electronic permittivities over 5, in transition metals' compounds, were typically 16% too high (12 crystals), and static ones under 20 in those compounds were 13% off (10, mostly measured at room temperature)."}, "notes": ["In our tests on crystals that have gaps under 1.5 eV and no Pb or Bi, the electronic permittivity was up to 40% off.", "The indices and the reflectance, at normal incidence, hold well below the gap and above the vibrations, and the polarisability is by Clausius and Mossotti's relation. A single permittivity is a mean over directions, and the single index and the reflectance follow from the mean electronic permittivity. The principal indices are listed lowest first, and the birefringence is their spread.", "Tensors have x along a and y in the plane of a and b, and a Born tensor is that of the atom at its site's listed position, with a row for each direction of the field.", "The listed frequencies are harmonic, at Γ and transverse, with each degenerate set given once. Stability away from Γ wasn't calculated.", "The static permittivity is for a cell that keeps its shape, so it leaves out any part from a piezoelectric strain.", "The remaining notes are on the crystal's structure and ground state.", "r²SCAN puts Cu's and Ag's filled d levels too high, so such a compound's gap is typically 0.6 to 1.1 eV too narrow, and can close."], "caution": "Some of these results are doubtful; see the notes after them.", "values": {"static_permittivity": 9.67, "electronic_permittivity": 6.47, "ionic_permittivity": 3.2, "refractive_index": 2.54, "principal_refractive_indices": [2.524, 2.531, 2.578], "birefringence": 0.054, "reflectance_below_the_gap": 0.19, "electronic_polarisability_Å3_per_formula_unit": 29.4, "static_permittivity_tensor": [[8.87, 0, -0.48], [0, 10.2, 0], [-0.48, 0, 9.98]], "electronic_permittivity_tensor": [[6.47, 0, 0.13], [0, 6.41, 0], [0.13, 0, 6.55]], "born_charges_e": [{"site": "Ag", "mean": 1.13, "tensor": [[1.19, 0.11, 0.11], [0, 1.05, 0.05], [0.04, -0.02, 1.14]]}, {"site": "Cd", "mean": 2.35, "tensor": [[1.86, 0, -0.39], [0, 2.72, 0], [-0.53, 0, 2.47]]}, {"site": "Si", "mean": 2.86, "tensor": [[2.84, 0, -0.2], [0, 2.86, 0], [0.08, 0, 2.87]]}, {"site": "Se", "mean": -1.75, "tensor": [[-1.42, -0.02, -0.14], [0.05, -1.73, 0.72], [-0.21, 0.79, -2.11]]}, {"site": "S", "mean": -1.98, "tensor": [[-2.13, -0.64, 0.32], [-0.79, -2.11, 0.58], [0.39, 0.53, -1.71]]}], "infrared_active_frequencies_cm-1": [32, 33, 46, 60, 63, 76, 118, 129, 140, 164, 168, 175, 198, 231, 250, 260, 262, 298, 396, 445, 493], "permittivity_that_each_adds": [0.05, 0.01, 0.14, 0.08, 0.01, 0.05, 0.51, 0.65, 0.49, 0.19, 0.09, 0.0, 0.0, 0.04, 0.01, 0.07, 0.05, 0.03, 0.26, 0.24, 0.22], "other_optical_frequencies_cm-1": [], "highest_polar_longitudinal_frequency_cm-1": 519}, "structure": {"cell": {"a": 13.061, "b": 5.675, "c": 5.685, "beta": 115.06}, "sites": [["Ag", "4c", 0.2498, 0, 0.2875], ["Cd", "2a", 0, 0.5184, 0], ["Si", "2b", 0, 0.0255, 0.5], ["Se", "4c", 0.1207, 0.7959, 0.8344], ["S", "4c", 0.1065, 0.2337, 0.3819]], "relaxed_in": "r²SCAN", "starting_structure": "a calculated one from the Open Quantum Materials Database"}, "ground_state": {"method": "r²SCAN", "program": "dft", "energy_above_hull_meV_per_atom": 33, "magnetic_order": "none"}, "notes_on_the_results": {"notes": ["The k-mesh may be coarse for the vibrations. It wasn't refined further, since a small error in their forces would change the static permittivity by under 4%.", "The least direct gap is only 1.24 eV in r²SCAN, whose gaps are usually too narrow, so the electronic permittivity and the figures that grow with it may be too large. In our tests r²SCAN's ε∞ was 7% above measurement in GaAs, but 29% in Cu₂O, whose band edge has d states.", "Of the 3.20 that the ions add to the mean permittivity, 0.65 comes from the vibration at 129 cm⁻¹ (kinetic energy 46% Se, 23% Ag and 20% Cd), 0.51 from that at 118 cm⁻¹ (47% Se and 40% Ag) and 0.49 from that at 140 cm⁻¹ (49% Se, 28% Ag and 11% Cd). The lowest vibration that adds 0.1 or more is at 46 cm⁻¹ (84% Ag), and adds 0.14. The polar vibrations' mean frequency, weighted by what each adds and taken over inverse squares, is 120 cm⁻¹. That leaves out those under 46 cm⁻¹, which together add only 0.06.", "The lowest optical vibration's kinetic energy is 43% Ag, 35% Cd and 15% Se, and the highest one's 63% Si and 36% S."]}, "run_times": {"this_property": ["r²SCAN DFPT Γ-point phonons, permittivity and Born charges with their ground state (8 atoms, 128 k-points, further k-points of its own for the field's response): 4.7 min on 16 vCPUs (Intel Xeon)."]}}